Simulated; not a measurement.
{"step": "cyclo[C(C(CH2)2)CH(O)CHC(CH)CHCH]* → cyclo[C(C(CH2)2)CH(O)CHC(C)CHCH]* + H*", "face": "Ru(0001)", "about": "Part of a network of reactions for the thermal atomic layer deposition of Ru on itself. The slab was cut from the crystal at rev-vdW-DF2's lattice (a = 2.711, c = 4.276 Å), and is 6.4 Å thick, with its lowest 50% of atoms held. In rev-vdW-DF2's tests of this slab with Cl, CO and an adatom, a finer k-mesh than the energies' moved an energy of adsorption by up to 0.01 eV (0.5%), a wider cell (where the site was the same) by 0.01 eV (0.6%), and more held layers by 0.07 eV (3.3%), where the percentages are of those energies' mean size.", "method": "Plane-wave PAW DFT in our DFT code. rev-vdW-DF2 made the structures and vibrations, from starts that learned potentials proposed, and r²SCAN+rVV10, optB88-vdW and RPBE are single points on those structures. optB88-vdW is close kin to rev-vdW-DF2, so their agreement shows little, and RPBE has no dispersion, so it binds large fragments too weakly. A star marks what is adsorbed. Each fragment is alone in its cell on a clean face, where a film that grows is crowded and rough. Energies are electronic, with no zero-point energy unless they say so. The slab is Ru100, with its lowest 50 atoms held, in a cell of 1.59 nm² by 22.5 Å, with a dipole correction. Its k-mesh is 2×2 shifted for structures and 3×3 shifted for energies, which are extrapolated from a Gaussian smearing of 0.2 eV. Each energy had a search for lower electronic states. rev-vdW-DF2's also tested for a magnet, and the other methods have spin only where it found one. Wavenumbers are with the slab held still, so by the reduced mass the stretch of a bond to one of its atoms is too low, by up to about half where that atom is much the lighter. Reactants and products are each at their lowest found, and apart, from runs that aren't among those timed here. Atoms count as bonded within 1.22 times the sum of their covalent radii plus 0.1 Å, and hollows of different stacking aren't told apart.", "search": "The learned potential PET-MAD began 18 scans and 40 guesses with the bonds half made, and refined the lowest, which it also tried at 24 other places. Another learned potential climbed from 32 copies of the lowest tops. DFT tried 1 of the lowest paths, and a lower one may exist. Moves between sites and conformers are taken to be faster than the step. One calculator jumped between all these structures, which is the likely cause of any warning on its trajectory's energy.", "known_errors": ["Against 15 barriers of small molecules on Ru, Rh, Ir and NiAl, derived from measurements (three are those of functionals that match molecular beams, one of them RPBE), the mean absolute error was 0.41 eV (46% of the mean size) in rev-vdW-DF2, 0.50 (55%) in r²SCAN+rVV10, 0.35 (39%) in optB88-vdW and 0.16 (18%) in RPBE. On average rev-vdW-DF2 put the 7 from the gas 0.56 eV (77%) too low, the 5 splittings on the surface 0.29 eV (31%) too low and the 3 recombinations 0.28 eV (22%) too high. In rev-vdW-DF2, 29 differences between them of over 0.2 eV (0.87 on average) were 58% off, and 86% had the right sign. So rev-vdW-DF2 missed our pass mark (0.2 eV and 25%, with differences under 50% off and 85% right in sign). RPBE met it. Trends between faces are barely tested. No measured case had a halogen, a precursor or a large ligand, or was on Mo or a silicide.", "A random 162 steps were searched again on PET-MAD alone, about three times as hard and from another seed. In rev-vdW-DF2 its top was over 0.1 eV lower (about 14% of a typical barrier) in 24, and that much higher in 11. Only 10 of the lower ones were converged saddles that lead to the products, and those were at most 0.5 eV lower.", "As a test of the program alone, VASP made r²SCAN+rVV10 single points on the same structures for 1099 steps of smaller fragments without spin. Its barriers differed from our DFT code's by a mean 0.004 eV (0.6% of their mean size), and by at most 0.03."], "outcome": "The top is a saddle that was converged on DFT's forces, with a negative curvature along its mode. DFT relaxations from its two sides gave the structures before and after it. Those could stop at 0.05 eV/Å, so either may be a shelf and no true minimum.", "top_above_the_reactants_eV": {"rev-vdW-DF2": 0.33, "r²SCAN+rVV10": 0.33, "optB88-vdW": 0.38, "RPBE": 0.37, "range": "0.05 eV, 14% of their mean size (0.05 eV without RPBE)"}, "reaction_energy_eV": {"rev-vdW-DF2": -0.26, "r²SCAN+rVV10": -0.3, "optB88-vdW": -0.22, "RPBE": -0.23, "range": "0.08 eV, 32% of their mean size (0.08 eV without RPBE)", "signs": "agree"}, "rates": {"about": "By transition-state theory, at kT/h over the highest in free energy of the top and the two sides, with no tunnelling, diffusion or count of equivalent paths. Where two fragments meet, a constant is per site, and is to be multiplied by both coverages. The adsorbate's atoms vibrate harmonically on a rigid slab, with imaginary modes and those under 50 cm⁻¹ raised to that, which understates the entropy of what is loosely bound.", "°C": [200, 300, 400], "forward": {"rev-vdW-DF2_zero_point_change_to_the_top_eV": -0.12, "rev-vdW-DF2_prefactor_over_the_top_at_300_°C_per_s": "8.7e+12", "log10_rate_constant_per_s": {"rev-vdW-DF2": [10.6, 11.0, 11.4], "r²SCAN+rVV10": [10.6, 11.0, 11.4], "optB88-vdW": [10.1, 10.7, 11.1], "RPBE": [10.2, 10.7, 11.1], "range": [0.5, 0.3, 0.3], "range_without_RPBE": [0.5, 0.3, 0.3]}}, "backward": {"rev-vdW-DF2_zero_point_change_to_the_top_eV": -0.02, "rev-vdW-DF2_prefactor_over_the_top_at_300_°C_per_s": "1.2e+13", "log10_rate_constant_per_s": {"rev-vdW-DF2": [6.9, 8.0, 8.8], "r²SCAN+rVV10": [6.5, 7.7, 8.5], "optB88-vdW": [6.9, 8.0, 8.8], "RPBE": [6.8, 8.0, 8.8], "range": [0.4, 0.3, 0.3], "range_without_RPBE": [0.4, 0.3, 0.3]}}}, "in_rev-vdW-DF2": {"apart": {"cyclo[C(C(CH2)2)CH(O)CHC(CH)CHCH]*": "C to 3 Ru; C to 1 Ru (×7); O to 1 Ru", "cyclo[C(C(CH2)2)CH(O)CHC(C)CHCH]*": "C to 3 Ru; C to 1 Ru (×7); O to 1 Ru", "H*": "H to 3 Ru"}, "along_the_path": {"before": {"eV_against_the_top_on_the_structures_mesh": -0.33, "parting_C1–H2_Å": 1.14, "bonded": "C to 3 Ru; C to 1 Ru (×7); O to 1 Ru"}, "top": {"eV_against_the_top_on_the_structures_mesh": 0.0, "parting_C1–H2_Å": 1.6, "bonded": "C to 3 Ru; H to 1 Ru; C to 1 Ru (×7); O to 1 Ru"}, "after": {"eV_against_the_top_on_the_structures_mesh": -0.6, "parting_C1–H2_Å": 3.21, "bonded": "C to 3 Ru; H to 3 Ru; C to 1 Ru (×7); O to 1 Ru"}}, "at_the_top": {"bonds_to_the_slab_Å": {"C1–Ru(s)": [1.97, 2.06, 2.13], "H2–Ru(s)": [1.68], "C3–Ru(s)": [2.16], "C4–Ru(s)": [2.23], "C6–Ru(s)": [2.51], "C8–Ru(s)": [2.15], "C10–Ru(s)": [2.19], "C13–Ru(s)": [2.17], "O18–Ru(s)": [1.99], "C19–Ru(s)": [2.26]}, "own_bonds_Å": {"C1–C3": 1.46, "C3–C4": 1.49, "C4–C6": 1.44, "C6–C8": 1.46, "C8–C9": 1.48, "C9–C10": 1.45, "C9–C13": 1.46, "C8–C16": 1.54, "C16–O18": 1.41, "C3–C19": 1.41, "C16–C19": 1.5}, "bader_charge_e": -1.46, "bader_charges_e": {"C1": -0.44, "C3": -0.05, "C4": -0.11, "C6": -0.1, "C8": -0.12, "C9": -0.06, "C10": -0.17, "C13": -0.16, "C16": 0.55, "O18": -0.96, "C19": -0.11}, "work_function_eV": {"clean": 5.29, "with_it": 4.65}, "d_band_centre_of_the_bonded_atoms_when_clean_eV": -1.46, "largest_move_of_a_slab_atom_Å": 0.16, "wavenumbers_cm-1": "817i 112 140 182 274 288 324 334 345 371 404 427 429 444 462 470 492 508 544 587 611 619 626 651 694 712 738 769 827 861 881 906 920 947 977 991 1010 1049 1082 1165 1184 1219 1243 1251 1271 1294 1329 1356 1401 1414 1430 1771 2813 2982 2988 3007 3034 3051 3054 3084", "structure_Å": "C1 0.00 0.00 1.30; H2 0.13 1.52 1.80; C3 0.85 -0.89 2.08; C4 0.56 -2.34 2.18; H5 -0.36 -2.65 2.70; C6 1.69 -3.23 2.19; H7 1.49 -4.27 2.50; C8 3.08 -2.78 2.15; C9 4.20 -3.74 2.16; C10 5.57 -3.28 2.20; H11 5.76 -2.27 2.58; H12 6.28 -4.03 2.56; C13 3.99 -5.18 2.18; H14 3.02 -5.55 2.53; H15 4.82 -5.74 2.64; C16 3.34 -1.32 2.59; H17 3.53 -1.32 3.69; O18 4.47 -0.72 1.98; C19 2.18 -0.43 2.24; H20 2.35 0.63 2.45; Ru(s) -1.31 -0.74 0.03; Ru(s) 1.60 -0.67 0.06; Ru(s) 0.16 1.68 0.12; Ru(s) 0.20 -3.02 0.09; Ru(s) 2.91 -3.02 0.01; Ru(s) 5.65 -3.08 0.03; Ru(s) 4.23 -5.41 0.04; Ru(s) 4.31 -0.67 0.00"}}, "notes": ["Whatever has over nine atoms other than H is in a wider cell than the rest. Each energy is taken against its own cell's clean slab."], "run_times": ["a search for a fragment's poses with the learned potential PET-MAD (120 atoms): 1,160 s on 16 vCPUs (AMD EPYC).", "a search for a step's saddles with the learned potential PET-MAD (120 atoms): 1,089 s on 16 vCPUs (AMD EPYC).", "rev-vdW-DF2 search for a saddle and its ends in our DFT code, with the learned potential PET-MAD choosing the steps (120 atoms): 959 s on 16 vCPUs (AMD EPYC).", "rev-vdW-DF2 relaxation of a slab in our DFT code (100 atoms): 82 s on 16 vCPUs (AMD EPYC).", "rev-vdW-DF2 single point on a slab in our DFT code, with a search for lower electronic states, 3 runs (100 to 120 atoms): 38 to 1,199 s each on 16 vCPUs (AMD EPYC).", "r²SCAN+rVV10 single point on a slab in our DFT code, with a search for lower electronic states, 2 runs (100 to 120 atoms): 295 to 482 s each on 16 vCPUs (AMD EPYC).", "optB88-vdW single point on a slab in our DFT code, with a search for lower electronic states, 2 runs (100 to 120 atoms): 97 to 131 s each on 16 vCPUs (AMD EPYC).", "RPBE single point on a slab in our DFT code, with a search for lower electronic states, 2 runs (100 to 120 atoms): 71 to 105 s each on 16 vCPUs (AMD EPYC).", "searches for saddles and their ends with a learned potential, and not DFT (120 atoms): 20 s on one shared H100.", "rev-vdW-DF2 force constants of an adsorbate by finite differences in our DFT code, 4 runs (120 atoms): 1,241 to 1,439 s each on 16 vCPUs (AMD EPYC)."]}